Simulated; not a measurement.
{"formula": "Sr2AuGa3Al4", "space_group": "P-4m2", "property": "electric field gradients and quadrupole couplings", "method": {"name": "r²SCAN", "program": "dft", "known_error": "These runs use's own PAW data, which differ from the ground state's."}, "notes": ["The gradients are for atoms at rest. Vzz is the tensor's principal value of largest size. A coupling is the size of eQVzz/h, for the isotope's tabulated quadrupole moment Q (Stone, IAEA, INDC(NDS)-0833, 2021). A site's number counts its element's sites in the structure's order.", "Spin–orbit coupling is left out, which can move the gradients at and beside Au. In our tests it moved some heavy elements' by next to nothing, and Bi's in Bi₂Se₃ by over half."], "caution": "Some of these results are doubtful; see the notes after them.", "values": {"sites": {"Sr": {"Vzz_1e21_V_per_m2": -1.55, "asymmetry": 0.64, "isotope": "87Sr", "quadrupole_coupling_size_MHz": 11.5, "highest_NQR_line_MHz": 1.84}, "Au": {"Vzz_1e21_V_per_m2": -19.1, "asymmetry": 0.0, "Vzz_axis": "along c", "isotope": "197Au", "quadrupole_coupling_size_MHz": 253, "highest_NQR_line_MHz": 126}, "Ga1": {"Vzz_1e21_V_per_m2": -7.75, "asymmetry": 0.0, "isotope": "69Ga", "quadrupole_coupling_size_MHz": 32.0, "highest_NQR_line_MHz": 16.0}, "Ga2": {"Vzz_1e21_V_per_m2": -2.52, "asymmetry": 0.15, "isotope": "69Ga", "quadrupole_coupling_size_MHz": 10.4, "highest_NQR_line_MHz": 5.24}, "Al1": {"Vzz_1e21_V_per_m2": -1.49, "asymmetry": 0.0, "isotope": "27Al", "quadrupole_coupling_size_MHz": 5.27, "highest_NQR_line_MHz": 1.58}, "Al2": {"Vzz_1e21_V_per_m2": -1.67, "asymmetry": 0.0, "isotope": "27Al", "quadrupole_coupling_size_MHz": 5.92, "highest_NQR_line_MHz": 1.78}, "Al3": {"Vzz_1e21_V_per_m2": 0.46, "asymmetry": 0.89, "isotope": "27Al", "quadrupole_coupling_size_MHz": 1.62, "highest_NQR_line_MHz": 0.435}}}, "structure": {"cell": {"a": 4.355, "c": 11.093}, "sites": [["Sr", "2g", 0, 0.5, 0.2467], ["Au", "1a", 0, 0, 0], ["Ga", "1b", 0.5, 0.5, 0], ["Ga", "2g", 0, 0.5, 0.6378], ["Al", "1c", 0.5, 0.5, 0.5], ["Al", "1d", 0, 0, 0.5], ["Al", "2g", 0, 0.5, 0.8714]], "relaxed_in": "r²SCAN", "starting_structure": "a calculated one from the Alexandria database"}, "ground_state": {"method": "r²SCAN", "program": "dft", "energy_above_hull_meV_per_atom": 30, "magnetic_order": "none"}, "notes_on_the_results": {"notes": ["By Löwdin's projections in the DFT code, Au's d orbitals hold 9.57 electrons, and dxy + dx²−y² − (dxz + dyz)/2 − dz² is +0.02, with z along the axis of Vzz. These counts move charge from anions to cations, so they compare only between sites with like neighbours, and to about 0.03 electron. A positive imbalance makes Vzz more positive, but uneven p orbitals, which aren't counted, often outweigh it.", "The gradient at Au is less sure than the known error says. Those of linear gold(I) were 11 to 38% too small, and those of square-planar gold(III) up to 1.9 mm/s off, most of all where the measured one is near zero.", "At Sr, Ga1, Ga2, Al1, Al2 and Al3, a coarser mesh of k-points may change the gradient by up to a quarter, or by 0.04 × 10²¹ V/m² where it is small.", "Where the asymmetry is near 1, Vzz's sign and axis say little."]}, "run_times": {"this_property": ["r²SCAN single point with electric field gradients (10 atoms, 1,960 k-points): 78 s on 4 vCPUs (Intel Xeon).", "r²SCAN single point with electric field gradients on a coarser k-mesh as a check (10 atoms, 968 k-points): 41 s on 4 vCPUs (Intel Xeon).", "r²SCAN single point (10 atoms, 384 k-points): 24 s on 4 vCPUs (AMD EPYC).", "Together these used 9.5 vCPU-minutes."]}}